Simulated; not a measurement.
{"formula": "YVF7", "space_group": "P2_1/c", "property": "relaxed structure and formation energy", "method": {"name": "r²SCAN+U (U = 1 eV on V)", "program": "dft", "known_error": "On oxides and halides with a U in our tests, it missed measured formation enthalpies by 0.03 eV per atom and volumes by 1% on average. Its competing phases and elements may have used any of our builds. Put on one zero, their energies agreed within 0.13 meV per atom in nine of ten, but about one magnetic run in fifty ended in another state."}, "notes": ["A learned potential took the relaxation's first steps, and DFT finished it. No distortion of lower symmetry was looked for, except any that an order of spins or orbitals brings, so the crystal may be unstable against one.", "The hull is built from a list of measured and predicted phases of these elements, in the same method. Most of those were relaxed by a learned potential and then loosely by DFT, which in a few left the potential's cell as it was.", "The energies of the metals with a U, and of O₂, F₂ and Cl₂, each have a shift that is fitted to measured formation enthalpies.", "In our tests on fluorides of Cr and Co, the method favoured the metal's higher valence by about 0.2 eV per metal atom, which bears on the energy above the hull.", "A label such as F1 counts that element's sites, in the structure's order.", "The formation energy is relative to hcp Y (ferromagnetic in r²SCAN, unlike the real metal; the moments lower that metal by about 40 meV per Y atom), V's fitted energy and F₂'s fitted energy.", "Our list of phases has no other structure of this formula, so none was compared.", "In our tests on five chlorides and bromides, the gap in r²SCAN with a U was up to 1.5 eV too narrow. We have tested no fluoride, whose gap may be several eV too narrow.", "r²SCAN+U can choose the wrong magnetic order, or give one to a crystal that really has none.", "A U can give moments to a compound with one d electron that really has none, as it does the metal SrVO₃, and VO₂, whose ions really pair."], "caution": "Some of these results are doubtful; see the notes after them.", "values": {"formation_energy_eV_per_atom": -3.679, "energy_above_hull_meV_per_atom": 0, "band_gap_eV": 1.41, "gap_is_direct": true, "least_direct_gap_eV": 1.41, "density_g_per_cm3": 3.7, "volume_Å3_per_atom": 13.6, "magnetic_order": "ferromagnetic", "kind_of_order_is_decided_in_this_method": false, "net_moment_μB_per_formula_unit": 1.0, "dimensions_of_bonding": 3, "is_polar": false, "nearest_neighbours_Å": {"V–F": 1.79, "Y–F": 2.15}, "neighbours": {"Y": "8 F at 2.15 to 2.47 Å", "V": "6 F at 1.79 to 1.88 Å [VF₆ octahedron]", "F1": "2 Y at 2.15 and 2.19 Å (147° apart)", "F2, F3, F4, F5, F6 and F7": "1 V at 1.79 to 1.88 Å and 1 Y at 2.23 to 2.47 Å"}, "shortest_distances_of_other_pairs_Å": {"Y–V": 3.97}, "lowest_mixture_of_other_formulas": [{"formula": "VF4", "space_group": "P2_1/c", "share_of_atoms": 0.556, "formation_energy_eV_per_atom": -2.985}, {"formula": "YF3", "space_group": "Pnma", "share_of_atoms": 0.444, "formation_energy_eV_per_atom": -4.502, "structure_is_from": "the Materials Project"}], "energy_above_that_mixture_meV_per_atom": -19}, "structure": {"cell": {"a": 8.703, "b": 5.419, "c": 11.654, "beta": 117.06}, "sites": [["Y", "4e", 0.1919, 0.2412, 0.2693], ["V", "4e", 0.2734, 0.7468, 0.0448], ["F", "4e", 0.0308, 0.589, 0.7291], ["F", "4e", 0.0435, 0.7411, 0.9533], ["F", "4e", 0.2527, 0.5472, 0.1691], ["F", "4e", 0.2684, 0.0242, 0.1374], ["F", "4e", 0.2858, 0.038, 0.4568], ["F", "4e", 0.2937, 0.5523, 0.4232], ["F", "4e", 0.4945, 0.2347, 0.3616]], "relaxed_in": "r²SCAN+U (U = 1 eV on V)", "before_relaxation": {"source": "a guess, made by putting other elements into another crystal's structure, and relaxing or resizing it with learned potentials", "space_group": "P2_1/c", "cell": {"a": 8.756, "b": 5.457, "c": 11.684, "beta": 116.66}, "sites": [["Y", "4e", 0.196, 0.2422, 0.2733], ["V", "4e", 0.2718, 0.7473, 0.046], ["F", "4e", 0.026, 0.5738, 0.7343], ["F", "4e", 0.0441, 0.743, 0.9572], ["F", "4e", 0.2534, 0.5391, 0.1684], ["F", "4e", 0.2664, 0.0143, 0.1449], ["F", "4e", 0.2919, 0.0284, 0.4557], ["F", "4e", 0.2936, 0.5381, 0.4293], ["F", "4e", 0.4976, 0.242, 0.3614]]}}, "notes_on_the_results": {"notes": ["Another state ties with parallel spins, which are shown by convention.", "The lowest orders that were compared lie within 1 meV per magnetic atom of each other, so in this method the crystal would order only below about 10 K, if at all, unless other pairs of spins couple more strongly.", "Through its 8 F, Y shares corners with 2 Y and 6 V. Through its 6 F, V shares corners with 6 Y.", "The relaxed crystal is itself among the listed phases, one built by analogy with a form of YSnF₇.", "The magnetic order is undecided, since the lowest states are too close to rank with confidence.", "The gap depends on the order: in r²SCAN+U and on the same k-points, another state, with opposed spins and no net moment, has a gap that is 0.11 eV wider.", "Occupations of the d shells' natural orbitals, out of 1 for each spin, with U = 1 eV on V: V, majority 0.98, 0.31, 0.25, 0.19 × 2 and minority 0.27, 0.25, 0.16 × 2, 0.12.", "The electrons with a U may settle in several states, and this is the lowest that a search found in this cell.", "The band gap is direct, at the zone-boundary point k = (0.5, 0.5, 0). Both edges of the gap belong to the majority spin. The valence bands are as high at the zone-boundary point k = (0, 0.5, 0), to within 0.01 eV. The conduction bands are as low at Γ, to within 0.01 eV. Here k is in the reciprocal axes of the conventional cell."]}, "run_times": {"relaxation_and_ground_state": ["The learned potential PET-OMat, first guess at the structure, which DFT may not use (36 atoms): 18 s on 4 vCPUs (Intel Xeon).", "r²SCAN+U single point, 21 runs (spin-polarised): from 13 s (36 atoms, 24 k-points, light settings) to 2.8 min (72 atoms, 48 k-points) on 16 vCPUs (AMD EPYC), summing to 14 min.", "r²SCAN+U single point, 3 runs (36 atoms, light settings): from 19 s (24 k-points) to 27 s (12 k-points, spin-polarised) on 4 vCPUs (AMD EPYC), summing to 68 s.", "r²SCAN+U search for the lowest filling of the orbitals, 2 runs (36 atoms, 9 k-points, spin-polarised, light settings): 32 s to 6.7 min each on 4 vCPUs (AMD EPYC).", "r²SCAN+U relaxation (36 atoms, 24 k-points, spin-polarised, 8 steps): 38 s on 16 vCPUs (AMD EPYC).", "r²SCAN+U single point with band energies, 2 runs (36 atoms, 96 k-points, spin-polarised): 45 s (bands at 42 k-points) and 57 s (bands at 61 k-points) on 16 vCPUs (AMD EPYC).", "Together these used 4.8 vCPU-hours."]}}